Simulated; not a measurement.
{"formula": "YHSe", "space_group": "P-6m2", "property": "electronic permittivity and Born charges", "method": {"name": "HSE06 perturbation theory, with the ions held, on the structure from r²SCAN", "program": "dft", "known_error": "In our tests of HSE06 on 19 crystals without moments, the electronic permittivity was typically 2% from the measured one, and at worst 35% too low."}, "notes": ["The indices and the reflectance, at normal incidence, hold well below the gap and above the vibrations, and the polarisability is by Clausius and Mossotti's relation. A single permittivity is a mean over directions, and the single index and the reflectance follow from the mean electronic permittivity. The principal indices are listed lowest first, and the birefringence is their spread.", "Tensors have x along a and y in the plane of a and b, and a Born tensor is that of the atom at its site's listed position, with a row for each direction of the field.", "The structure's stability wasn't tested in HSE06.", "The remaining notes are on the crystal's structure and ground state.", "The gap in r²SCAN is typically 20 to 30% too narrow, by our tests."], "structure": {"cell": {"a": 3.839, "c": 3.919}, "sites": [["Y", "1a", 0, 0, 0], ["H", "1c", "1/3", "2/3", 0], ["Se", "1f", "2/3", "1/3", 0.5]], "relaxed_in": "r²SCAN", "starting_structure": "a calculated one from the Materials Project"}, "values": {"electronic_permittivity": 7.6, "refractive_index": 2.76, "principal_refractive_indices": [2.753, 2.753, 2.763], "birefringence": 0.01, "reflectance_below_the_gap": 0.219, "electronic_polarisability_Å3_per_formula_unit": 8.21, "electronic_permittivity_tensor": [[7.58, 0, 0], [0, 7.58, 0], [0, 0, 7.63]], "born_charges_e": [{"site": "Y", "mean": 3.34, "tensor": [[3.3, 0, 0], [0, 3.3, 0], [0, 0, 3.41]]}, {"site": "H", "mean": -1.18, "tensor": [[-1.43, 0, 0], [0, -1.43, 0], [0, 0, -0.68]]}, {"site": "Se", "mean": -2.16, "tensor": [[-1.87, 0, 0], [0, -1.87, 0], [0, 0, -2.73]]}]}, "ground_state": {"method": "r²SCAN", "program": "dft", "energy_above_hull_meV_per_atom": 0, "magnetic_order": "none"}, "notes_on_the_results": {"notes": ["The remaining notes are on the crystal's structure and ground state.", "An estimate puts this formula's other structure higher. It rests on a stored DFT result in the DFT code's r²SCAN+rVV10, shifted by a fit to the scale of the DFT code's r²SCAN. Only the shift depends on a structure that a learned potential relaxed."]}, "run_times": {"this_property": ["HSE06 single point (3 atoms, 5×5×5 k-mesh): 6 s on 16 vCPUs (AMD EPYC).", "HSE06 DFPT permittivity and Born charges with their ground state (3 atoms, 5×5×5 k-mesh, 800-point k-mesh for the field's response in a reduced basis, 1,440-point k-mesh for the sum of the electric susceptibility, 3×3×3 k-mesh for the exact exchange in that response): 99 s on 16 vCPUs (AMD EPYC).", "Together these used 28 vCPU-minutes."]}}